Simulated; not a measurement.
{"formula": "CaMg5In2", "space_group": "Immm", "property": "relaxed structure and formation energy", "method": {"name": "r²SCAN", "program": "dft", "known_error": "On alloys and other crystals with few anions or none in our tests, it missed measured formation enthalpies by 0.05 eV per atom and volumes by 1.5% on average. Its competing phases and elements may have used any of our builds. Put on one zero, their energies agreed within 0.13 meV per atom in nine of ten, but about one magnetic run in fifty ended in another state."}, "notes": ["A learned potential took the relaxation's first steps, and DFT finished it. No distortion of lower symmetry was looked for, except any that an order of spins or orbitals brings, so the crystal may be unstable against one.", "The hull is built from a list of measured and predicted phases of these elements, in the same method. Most of those were relaxed by a learned potential and then loosely by DFT, which in a few left the potential's cell as it was.", "The states at the Fermi level are averaged over about 0.1 eV.", "A label such as Mg1 counts that element's sites, in the structure's order.", "The formation energy is relative to fcc Ca, hcp Mg and tetragonal In.", "Our list of phases has no other structure of this formula, so none was compared."], "caution": "Some of these results are doubtful; see the notes after them.", "values": {"formation_energy_eV_per_atom": -0.194, "energy_above_hull_meV_per_atom": 29, "cohesive_energy_eV_per_atom": 2.12, "band_gap_eV": 0.0, "states_at_fermi_level_per_eV_per_atom": 0.36, "unenhanced_sommerfeld_coefficient_mJ_per_K2_per_mol_of_atoms": 0.86, "density_g_per_cm3": 3.31, "volume_Å3_per_atom": 24.53, "magnetic_order": "none", "dimensions_of_bonding": 3, "is_polar": false, "nearest_neighbours_Å": {"Mg–In": 2.93, "Ca–In": 3.31}, "neighbours": {"Ca": "4 In at 3.31 Å, 8 Mg at 3.62 Å and 2 Ca at 3.64 Å", "Mg1": "2 In at 3.09 Å and 10 Mg (8 at 3.09 and 2 at 3.64 Å) [distorted cuboctahedron]", "Mg2": "3 In (1 at 2.93 and 2 at 3.03 Å), 7 Mg at 3.09 to 3.64 Å and 2 Ca at 3.62 Å", "In": "7 Mg (2 at 2.93, 4 at 3.03 and 1 at 3.09 Å), 2 Ca at 3.31 Å and 2 In at 3.64 Å"}, "lowest_mixture_of_other_formulas": [{"formula": "Mg", "share_of_atoms": 0.625}, {"formula": "CaIn2", "space_group": "P6_3/mmc", "share_of_atoms": 0.375, "formation_energy_eV_per_atom": -0.594, "structure_is_from": "the Materials Project"}], "energy_above_that_mixture_meV_per_atom": 29}, "structure": {"cell": {"a": 3.641, "b": 9.21, "c": 11.704}, "sites": [["Ca", "2a", 0, 0, 0], ["Mg", "2d", 0.5, 0, 0.5], ["Mg", "8l", 0, 0.2079, 0.3629], ["In", "4j", 0.5, 0, 0.236]], "relaxed_in": "r²SCAN", "before_relaxation": {"source": "a calculated one from the Alexandria database", "space_group": "Immm", "cell": {"a": 4.561, "b": 8.652, "c": 10.587}, "sites": [["Ca", "2a", 0, 0, 0], ["Mg", "2d", 0.5, 0, 0.5], ["Mg", "8l", 0, 0.1788, 0.3483], ["In", "4j", 0.5, 0, 0.2263]]}}, "notes_on_the_results": {"notes": ["The crystal's relaxation moved far from the starting structure.", "No moments survive from a start with parallel spins."]}, "run_times": {"relaxation_and_ground_state": ["The learned potential PET-MAD, first guess at the structure, which DFT may not use (8 atoms): 15 s on 4 vCPUs (AMD EPYC).", "r²SCAN single point, 4 runs (8 atoms): from 7 s (160 k-points, light settings) to 21 s (45 k-points, spin-polarised) on 4 vCPUs (AMD EPYC), summing to 59 s.", "r²SCAN relaxation, 2 runs (8 atoms): 23 s (288 k-points, 14 steps) and 24 s (540 k-points, 11 steps) on 16 vCPUs (AMD EPYC).", "r²SCAN single point with band energies (8 atoms, 288 k-points, bands at 204 k-points): 10 s on 16 vCPUs (AMD EPYC).", "Together these used 20 vCPU-minutes."]}}